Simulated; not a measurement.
{"subject": "Segregation of Cu in place of Si to the coincidence interface of tetragonal MoSi2(110) with Ta-terminated WC-type TaN(0001)", "series": ["Guests in place of Si at the coincidence interface of tetragonal MoSi2(110) with Ta-terminated WC-type TaN(0001), in which the guest changes", "Cu in place of Si at the interfaces of MoSi2 (C11b), in which the other material or the faces that meet changes"], "method": "Plane-wave PAW r²SCAN, at a cutoff of 510 eV, with no spin–orbit coupling, zero-point energy or entropy. The periodic cell has 135 sites and one guest for every 0.71 nm² of the interface, 9.0 Å from its images. Its size is fixed, and its second interface, whose atoms are held, is 13.6 Å away across the MoSi2. The learned potential PET-MAD proposed forms at the interface from 80 starts. r²SCAN relaxed 7 of those forms, mostly the likeliest to be lowest. The perfect crystal, in a cell of 81 sites, was searched likewise. Throughout, the perfect crystal included, the guest replaces one Si atom. It may prefer another sort of site, which isn't compared here. A guest beside a vacancy wasn't tried, and a large one may lie lower there. Nor was it tried on the sites of the TaN or inside that, where it may lie lower. Relaxations ran to 0.015 eV/Å, looser than the program's default, on 6 k-points with a Gaussian smearing of 0.25 eV. Each energy is a single point on 34 k-points, at a smearing of 0.15 eV, with a search for lower electronic states, extrapolated to no smearing. In those the program solves a few k-points and interpolates to the rest, which isn't its default, and the search's trials take a coarser mesh. The other cells' meshes are about as dense. The other methods are such single points on r²SCAN's lowest structures, scaled to their own volume of MoSi2: PBEsol (480 eV, lengths × 0.9978) and RPBE (480 eV, lengths × 1.0101). Neighbours are an element's atoms up to 1.25 times as far as its nearest. A segregation energy is a form's energy less that of the guest's lowest form in the perfect crystal, so a negative one means that the interface binds it. The perfect crystal's lowest form was also relaxed in r²SCAN in a cell of 432 sites. That changes its lowest energy by -0.34 eV in r²SCAN, -0.26 eV in PBEsol and -0.27 eV in RPBE, and the segregation energies count from there. Whether the guest would dissolve or precipitate isn't tested.", "known_errors": "In our tests on 6 cases at interfaces, twice the area moved the lowest segregation energy by 0.04 eV on average (8% of the mean size, and at most 0.11 eV), and the change in the work of separation by 0.07 eV on average (8% of the mean size, and at most 0.18 eV). Harder searches on other potentials found a form over 0.05 eV lower, in the bulk or at the interface, in none of 20 random cases, and on the faces in 4 of 20. None of those tests had a compound wire or SiO2. In MoSi2 and WSi2 a defect's energy can converge slowly with the cell's size. So a weak binding's sign may differ at a lower coverage. ", "lab_check": "Too few measurements could be compared to pass or fail our segregation energies at interfaces. Against the only one, a loosely measured enthalpy at Al's interface with Al₂O₃, r²SCAN bound the guest too weakly, by 57% of the measured size.", "clean_interface": {"method": "r²SCAN", "surface_cells_of_wire_and_partner": [4, 9], "angle_between_their_shortest_lattice_vectors_deg": 0.1, "wire_strain_percent": 0, "partner_principal_strains_percent": [2.8, 2.5], "wire_thickness_A": 13.6, "partner_thickness_A": 11.0, "wire_atoms_in_a_full_layer": 12, "wire_atoms_added_at_the_interface": 0, "wires_outer_layers": [{"atoms": 12, "spacing_from_the_partners_first_layer_A": 2.36}], "pairs_across_the_interface": {"Mo-N": {"shortest_A": 3.85}, "Mo-Ta": {"shortest_A": 2.56, "within_3.89_A": {"pairs_per_nm2": 24.0, "mean_A": 3.26}}, "Si-N": {"shortest_A": 3.72}, "Si-Ta": {"shortest_A": 2.53, "within_3.37_A": {"pairs_per_nm2": 25.4, "mean_A": 2.82}}}, "work_of_separation_J_m2": 4.58, "work_of_parting_one_layer_within_the_wire_J_m2": 3.77, "found_by": "learned potentials' searches over translations and the number of the wire's formula units, with the lowest forms relaxed in r²SCAN. The orientation and termination were chosen, and the interface was kept sharp."}, "in_the_perfect_crystal": [{"form": "in place of Si", "r²SCAN": {"site_without_the_guest": {"neighbours": "9 Si at a mean 2.88 Å and 5 Mo at a mean 2.60 Å", "Voronoi_volume_A3": 13.4}, "guest_to_neighbours_A": {"Si": [2.51, 2.51, 2.51, 2.51, 2.53], "Mo": [2.65, 2.7, 2.7, 2.7, 2.7]}, "guest_Voronoi_volume_A3": 13.1, "largest_move_of_the_host_A": 0.1, "guest_Bader_charge_e": -0.18, "guest_Hirshfeld_moment_muB": 0.0}, "PBEsol": {"guest_Hirshfeld_moment_muB": 0.0}, "RPBE": {"guest_Hirshfeld_moment_muB": 0.0}}], "at_the_interface": [{"form": "in place of Si, 1.0 Å from the plane", "such_places_per_nm2": 1.41, "r²SCAN": {"site_without_the_guest": {"neighbours": "4 Si at a mean 2.63 Å, 4 Mo at a mean 2.68 Å and 3 Ta at a mean 2.85 Å", "Voronoi_volume_A3": 14.4}, "guest_to_neighbours_A": {"Si": [2.41, 2.46, 2.55, 2.76], "Ta": [2.65, 2.68, 3.13], "Mo": [2.72, 2.72, 2.74, 2.85]}, "guest_Voronoi_volume_A3": 14.1, "largest_move_of_the_host_A": 0.13, "guest_Bader_charge_e": -0.34, "guest_Hirshfeld_moment_muB": 0.0, "segregation_energy_eV": -1.07}, "PBEsol": {"guest_Hirshfeld_moment_muB": 0.0}, "RPBE": {"guest_Hirshfeld_moment_muB": 0.0}}, {"form": "in place of Si, 1.1 Å from the plane", "such_places_per_nm2": 1.41, "r²SCAN": {"site_without_the_guest": {"neighbours": "4 Si at a mean 2.62 Å, 4 Mo at a mean 2.64 Å and 2 Ta at a mean 2.75 Å", "Voronoi_volume_A3": 14.3}, "guest_to_neighbours_A": {"Si": [2.38, 2.5, 2.54, 2.74], "Ta": [2.59, 2.8], "Mo": [2.68, 2.72, 2.78, 2.8]}, "guest_Voronoi_volume_A3": 14.1, "largest_move_of_the_host_A": 0.17, "guest_Bader_charge_e": -0.31, "guest_Hirshfeld_moment_muB": 0.0, "segregation_energy_eV": -0.96}}, {"form": "in place of Si, 1.1 Å from the plane", "such_places_per_nm2": 1.41, "r²SCAN": {"site_without_the_guest": {"neighbours": "4 Mo at a mean 2.62 Å, 4 Si at a mean 2.65 Å and 3 Ta at a mean 2.93 Å", "Voronoi_volume_A3": 14.3}, "guest_to_neighbours_A": {"Si": [2.52, 2.52, 2.52, 2.72], "Ta": [2.61, 2.71], "Mo": [2.67, 2.71, 2.74, 2.86]}, "guest_Voronoi_volume_A3": 14.3, "largest_move_of_the_host_A": 0.36, "guest_Bader_charge_e": -0.31, "guest_Hirshfeld_moment_muB": 0.0, "segregation_energy_eV": -0.86}}, {"form": "in place of Si, 1.4 Å from the plane", "such_places_per_nm2": 1.41, "r²SCAN": {"site_without_the_guest": {"neighbours": "4 Mo at a mean 2.58 Å, 6 Si at a mean 2.71 Å and 1 Ta at a mean 2.53 Å", "Voronoi_volume_A3": 13.2}, "guest_to_neighbours_A": {"Si": [2.38, 2.38, 2.45, 2.5, 2.94], "Ta": [2.52], "Mo": [2.52, 2.69, 2.72, 2.73]}, "guest_Voronoi_volume_A3": 12.7, "largest_move_of_the_host_A": 0.19, "guest_Bader_charge_e": -0.43, "guest_Hirshfeld_moment_muB": 0.0, "segregation_energy_eV": -0.73}}, {"form": "in place of Si, 1.1 Å from the plane (the roomiest site)", "such_places_per_nm2": 1.41, "r²SCAN": {"site_without_the_guest": {"neighbours": "4 Si at a mean 2.64 Å, 4 Mo at a mean 2.65 Å and 2 Ta at a mean 2.76 Å", "Voronoi_volume_A3": 14.5}, "guest_to_neighbours_A": {"Si": [2.48, 2.53, 2.57, 2.66], "Ta": [2.61, 2.77], "Mo": [2.64, 2.69, 2.82, 2.83]}, "guest_Voronoi_volume_A3": 14.2, "largest_move_of_the_host_A": 0.17, "guest_Bader_charge_e": -0.27, "guest_Hirshfeld_moment_muB": 0.0, "segregation_energy_eV": -0.73}}, {"form": "in place of Si, 3.5 Å from the plane", "such_places_per_nm2": 1.41, "r²SCAN": {"site_without_the_guest": {"neighbours": "5 Si at a mean 2.57 Å and 5 Mo at a mean 2.61 Å", "Voronoi_volume_A3": 13.1}, "guest_to_neighbours_A": {"Si": [2.31, 2.47, 2.49, 2.53, 2.55], "Mo": [2.63, 2.68, 2.69, 2.7, 2.75]}, "guest_Voronoi_volume_A3": 12.8, "largest_move_of_the_host_A": 0.14, "guest_Bader_charge_e": -0.22, "guest_Hirshfeld_moment_muB": 0.0, "segregation_energy_eV": -0.41}}, {"form": "in place of Si, 3.5 Å from the plane (the tightest site)", "such_places_per_nm2": 1.41, "r²SCAN": {"site_without_the_guest": {"neighbours": "5 Si at a mean 2.57 Å and 5 Mo at a mean 2.60 Å", "Voronoi_volume_A3": 13.0}, "guest_to_neighbours_A": {"Si": [2.31, 2.47, 2.48, 2.53, 2.56], "Mo": [2.63, 2.68, 2.68, 2.7, 2.72]}, "guest_Voronoi_volume_A3": 12.7, "largest_move_of_the_host_A": 0.16, "guest_Bader_charge_e": -0.23, "guest_Hirshfeld_moment_muB": 0.0, "segregation_energy_eV": -0.37}}], "lowest_form": {"segregation_energy_eV": {"r²SCAN": -1.07, "PBEsol": -1.01, "RPBE": -0.97}, "agreement": "The methods agree on the sign. In r²SCAN, PBEsol and RPBE the interface binds the guest. They span 0.10 eV, or 9% of the largest."}, "cohesion": {"method": "The cell is parted between its two materials by 13 Å of vacuum, with a dipole correction, and relaxed. The change in the work of separation is the guest's energy on the faces less that in its lowest form at the interface (Rice and Wang's measure), so a positive one strengthens it and a negative one embrittles it. This is ideal brittle parting, with no plasticity, and it matters only as far as the guest gathers there. r²SCAN relaxed 3 of the potential's forms on the faces. The two materials stay joined at the cell's second interface.", "lab_check": "This sort missed its lab check, of the sign of a guest's effect on adhesion. With the guest in the lowest form that counted on either face, r²SCAN (in some cases r²SCAN+rVV10) had the right sign in 12 of 13 cases where it lowers a measured adhesion, and in 6 of 11 where it raises one (3 of 11 before we found values on oxides' faces unsound, and stopped counting them). With the guest kept on the wire's face those were 9 of 13 and 9 of 11. Most of the measurements are loose, and a bare face can be far more reactive than a real one.", "doubts": ["Some of these results are doubtful; see the notes after them."], "with_the_guest_on_the_face_of_the_wire": {"form": "in place of Si, 0.2 Å beyond the outermost plane of the face of MoSi2", "r²SCAN": {"site_without_the_guest": {"neighbours": "4 Si at a mean 2.61 Å and 4 Mo at a mean 2.61 Å"}, "guest_to_neighbours_A": {"Si": [2.51, 2.6, 2.6, 2.71], "Mo": [2.66, 2.66, 2.66, 2.84]}, "largest_move_of_the_host_A": 0.06, "guest_Bader_charge_e": -0.05, "guest_Hirshfeld_moment_muB": 0.0, "change_in_work_function_eV": 0.04, "segregation_energy_eV": -0.95}, "PBEsol": {"guest_Hirshfeld_moment_muB": 0.0}, "RPBE": {"guest_Hirshfeld_moment_muB": 0.0}, "change_in_work_of_separation_eV_per_guest": {"r²SCAN": 0.12, "PBEsol": 0.16, "RPBE": 0.03}, "at_this_coverage": {"r²SCAN": {"J_m2": 0.03, "percent_of_the_clean_work": 0.6}}, "agreement": "In r²SCAN and PBEsol it raises the work of separation of the interface. In RPBE the value is within 0.05 eV of zero. They span 0.13 eV, or 81% of the largest."}, "with_the_guest_on_the_face_of_the_other_material": {"form": "1.9 Å beyond the outermost plane of the face of TaN, with one Si site left empty on the other face", "r²SCAN": {"site_without_the_guest": {"neighbours": "4 Si at a mean 2.61 Å and 4 Mo at a mean 2.61 Å"}, "guest_to_neighbours_A": {"Ta": [2.57, 2.57, 2.57]}, "largest_move_of_the_host_A": 0.07, "guest_Bader_charge_e": -0.58, "guest_Hirshfeld_moment_muB": 0.08, "change_in_work_function_eV": -0.37, "segregation_energy_eV": -0.41}, "PBEsol": {"guest_Hirshfeld_moment_muB": 0.0}, "RPBE": {"guest_Hirshfeld_moment_muB": 0.0}, "change_in_work_of_separation_eV_per_guest": {"r²SCAN": 0.65, "PBEsol": 0.94, "RPBE": 0.37}, "at_this_coverage": {"r²SCAN": {"J_m2": 0.15, "percent_of_the_clean_work": 3.2}}, "agreement": "The methods agree on the sign. In r²SCAN, PBEsol and RPBE it raises the work of this parting, which isn't the easiest. They span 0.57 eV, or 61% of the largest."}, "notes_on_the_results": {"doubts": ["In r²SCAN, on the faces, the cell without the guest is magnetic, which may be an artefact.", "The clean MoSi2 parts more easily within itself, so this isn't where the joint would break, and its own atoms may also gain by staying on the other face."]}}, "structure": {"about": "The lowest form at the interface, relaxed in r²SCAN, in Å, from the guest outwards. The interface is normal to z.", "cell": [[9.035, 0.0, 0.0], [4.496, 7.837, 0.0], [-0.118, 0.205, 24.664]], "atoms": "Cu 0.00 0.00 0.00; Si 2.13 1.12 -0.14; Si -2.18 1.13 -0.18; Si 0.00 -2.50 -0.53; Ta -1.54 -0.27 2.14; Ta 1.56 -0.29 2.16; Mo -2.30 -1.42 -0.27; Mo 2.30 -1.43 -0.29; Mo -0.03 2.72 -0.27; Si -1.12 -0.69 -2.43; Mo 1.13 0.62 -2.55; Ta 0.01 2.21 2.22; Si -1.12 1.91 -2.45; Si 1.16 -1.99 -2.59; Ta 0.00 -2.88 1.97; N 0.00 0.52 3.63; Si 1.11 3.22 -2.49; Mo -3.38 0.61 -2.54; Si 3.36 -0.72 -2.58; Ta 2.98 2.34 2.09; N -1.51 -2.04 3.51; Ta -2.99 2.35 2.09; N 1.53 -2.04 3.52; Mo -1.13 -3.34 -2.55; Si 4.47 -0.07 -0.52; Si 2.35 3.85 -0.20; Si 3.37 1.90 -2.51; Si -3.38 -2.01 -2.52; N -3.01 0.58 3.55; N 3.02 0.59 3.55; Ta -3.08 -2.93 2.07; Si 0.00 -0.03 -4.77; Ta -4.50 -0.26 2.01; N -1.51 3.18 3.56; N 1.50 3.18 3.57; Mo 4.50 2.51 -0.28; Ta 1.51 -0.32 4.98; Ta -1.50 -0.32 4.99; Si -4.54 -2.59 -0.19; Si 2.24 1.26 -4.77; Mo -0.01 2.57 -4.80; Si -2.27 1.26 -4.79; Mo -2.26 -1.35 -4.79; Mo 2.26 -1.35 -4.82; Si -0.01 -2.67 -4.80; Ta 0.00 2.29 5.00; Ta 0.01 -2.92 4.92; N -4.50 -2.05 3.54; Ta -3.02 2.31 4.96; Ta 3.01 2.31 4.97; N -0.01 0.55 6.42; Ta -3.00 -2.92 4.96; N 4.51 3.17 3.50; Si 2.25 3.88 -4.80; Si 4.53 -0.03 -4.80; Ta -4.51 -0.30 4.95; N 1.51 -2.06 6.38; N -1.50 -2.05 6.40; Si 5.63 3.20 -2.51; Ta -5.95 -2.93 2.10; Mo -5.65 -3.31 -2.55; Mo 4.51 2.57 -4.80; N -3.01 0.55 6.41; N 3.02 0.56 6.40; Si -4.53 -2.67 -4.78; Si -1.15 -0.70 -7.04; Mo 1.13 0.61 -7.05; N -1.52 3.17 6.40; N 1.51 3.17 6.41; Si -1.12 1.93 -7.06; Si 1.15 -2.00 -7.07; Si 6.67 3.88 -0.19; Si 1.10 3.22 -7.06; Mo -3.39 0.62 -7.07; Si 3.38 -0.70 -7.07; Mo -1.12 -3.30 -7.07; Ta 1.50 -0.31 7.82; Ta -1.51 -0.32 7.86; Si -3.38 -1.99 -7.04; Si 3.40 1.93 -7.04; N -4.51 -2.05 6.39; Ta 0.00 2.29 7.85; Ta -6.01 -2.92 4.95; Ta 0.00 -2.93 7.80; N 4.51 3.17 6.39; Ta -3.01 2.29 7.83; Ta 3.02 2.29 7.85; Ta -3.00 -2.93 7.84; Ta -4.51 -0.32 7.83; Si 6.78 3.87 -4.78; Si 0.02 -0.02 -9.26; N 0.01 0.56 9.28; N 1.46 -2.04 9.17; Si 5.63 3.23 -7.05; Si 2.22 1.26 -9.27; N -1.50 -2.08 9.28; Mo -5.64 -3.30 -7.08; Mo -2.27 -1.34 -9.31; Mo 0.00 2.57 -9.33; Si -2.27 1.28 -9.33; Si 0.01 -2.64 -9.34; Mo 2.27 -1.35 -9.36; N 3.04 0.55 9.25; N -3.02 0.55 9.29; N -1.51 3.17 9.24; N 1.51 3.16 9.26; Ta -6.02 -2.93 7.80; Si 4.51 -0.03 -9.33; Si -2.25 -3.94 -9.33; Si 2.29 -3.95 -9.38; N -4.51 -2.08 9.24; Mo 4.52 2.60 -9.33; Si -4.51 -2.65 -9.35; N 4.52 3.15 9.25; Ta 1.53 -0.30 10.65; Ta -1.49 -0.35 10.80; Ta 0.03 2.36 10.70; Ta 0.00 -2.97 10.64; Ta -2.96 2.28 10.70; Si -1.08 -0.69 -11.35; Ta 3.05 2.29 10.79; Ta -3.05 -3.01 10.73; Ta -4.50 -0.38 10.70; Mo 1.09 0.62 -11.56; Si -1.16 1.87 -11.67; Si 3.35 1.91 -11.35; Si 1.20 -2.00 -11.80; Mo -1.13 -3.25 -11.58; Mo -3.44 0.65 -11.57; Si 1.19 3.17 -11.68; Si 3.30 -0.65 -11.70; Si -3.34 -1.89 -11.67; Ta -6.12 -2.86 10.59; Mo -5.52 -3.36 -11.58; Si 5.58 3.30 -11.69"}, "run_times": ["relaxations with the learned potential PET-MAD, which propose the guest's sites, 3 runs (81 to 135 atoms): 48 to 159 s each on 16 vCPUs (AMD EPYC, Intel Xeon).", "r²SCAN relaxation, 13 runs (81 to 135 atoms): 49 to 1,382 s each on 8 vCPUs (AMD EPYC, AMD EPYC 9755, Intel Xeon).", "r²SCAN single point, with a search for lower electronic states, in the DFT code, 4 runs (81 atoms): 231 to 803 s each on 8 vCPUs (AMD EPYC, Intel Xeon).", "PBEsol stresses of the perfect crystal, for its lattice, in the DFT code (3 atoms): 20 s on 16 vCPUs (AMD EPYC).", "PBEsol single point, with a search for lower electronic states, in the DFT code, 4 runs (81 atoms): 127 to 852 s each on 8 vCPUs (AMD EPYC, Intel Xeon).", "RPBE stresses of the perfect crystal, for its lattice, in the DFT code (3 atoms): 19 s on 16 vCPUs (AMD EPYC).", "RPBE single point, with a search for lower electronic states, in the DFT code, 4 runs (81 atoms): 97 to 367 s each on 8 vCPUs (AMD EPYC, Intel Xeon).", "r²SCAN single point, with a search for lower electronic states, in the DFT code, 8 runs (135 atoms): 521 to 996 s each on 16 vCPUs (AMD EPYC, AMD EPYC 9755, Intel Xeon).", "PBEsol single point, with a search for lower electronic states, in the DFT code, 5 runs (135 to 432 atoms): 22 to 99 s each on one H100.", "PBEsol single point, with a search for lower electronic states, in the DFT code, 2 runs (135 atoms): 23 to 97 s each on one H200.", "RPBE single point, with a search for lower electronic states, in the DFT code, 5 runs (135 to 432 atoms): 24 to 85 s each on one H100.", "RPBE single point, with a search for lower electronic states, in the DFT code, 2 runs (135 atoms): 31 to 83 s each on one H200.", "r²SCAN relaxation, in which at least one calculation stopped for want of memory, 4 runs: 716 to 796 s each on 8 vCPUs (AMD EPYC, AMD EPYC 9755).", "r²SCAN relaxation (135 atoms): 16 s on one H200.", "r²SCAN relaxation, 3 runs (135 atoms): 442 to 659 s each on 16 vCPUs (AMD EPYC 9755, Intel Xeon).", "r²SCAN single point, with a search for lower electronic states, in the DFT code (135 atoms): 166 s on one H200.", "r²SCAN single point, with a search for lower electronic states, in the DFT code, 4 runs (135 to 432 atoms): 52 to 209 s each on one H100.", "rev-vdW-DF2 stresses of the perfect crystal, for its lattice, in the DFT code (3 atoms): 36 s on 16 vCPUs (Intel Xeon).", "rev-vdW-DF2 single point, with a search for lower electronic states, in the DFT code, 2 runs (81 atoms): 126 to 232 s each on 8 vCPUs (AMD EPYC, Intel Xeon).", "r²SCAN relaxation (432 atoms): 21 s on one H100.", "rev-vdW-DF2 single point, with a search for lower electronic states, in the DFT code, 2 runs (432 atoms): 23 to 35 s each on one H100."]}